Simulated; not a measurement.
{"material": "amorphous Ga₁₃Te₆₉Se₁₈", "nominal_atomic_percent": {"Ga": 13.0, "Se": 18.0, "Te": 69.0}, "how_its_cells_were_made": "A learned potential (a NEP) cooled 6 melts of about 100 atoms (starting temperature 1200 K) at 0.7 K/ps, under 0.3 GPa, and another, PET-MAD, annealed them. VASP, in r²SCAN+rVV10 without spin, then relaxed each glass's atoms and volume at 0 K. The melts were cooled under a load, which was chosen to bring six trial glasses near their measured densities. So fast a quench leaves more disorder than a real glass has, and the composition may really crystallise or unmix.", "cell": "Number 4 of 6. One cell's values scatter about the glass's.", "atoms_in_the_cell": {"Ga": 14, "Se": 18, "Te": 70}, "structure": {"method": "A learned potential's quench, last relaxed in r²SCAN+rVV10 by our DFT code.", "cubic_cell_side_angstrom": 15.141, "positions_angstrom": {"Ga": [[13.93, 13.37, 6.38], [11.88, 1.64, 6.0], [14.38, 8.66, 1.38], [14.32, 0.99, 4.04], [0.08, 10.85, 13.86], [12.65, 5.82, 14.58], [1.24, 1.5, 9.34], [1.47, 13.32, 10.97], [5.44, 8.75, 3.56], [6.31, 5.55, 4.74], [14.11, 14.54, 13.61], [13.24, 2.73, 11.63], [9.95, 13.7, 6.45], [10.95, 0.11, 14.68]], "Se": [[14.86, 3.42, 9.65], [11.07, 2.3, 13.48], [6.89, 1.41, 9.28], [8.97, 0.12, 0.88], [11.98, 1.37, 3.64], [10.3, 13.59, 13.0], [0.97, 13.12, 13.38], [0.47, 14.29, 3.2], [12.99, 14.59, 0.53], [12.5, 3.66, 0.53], [10.04, 0.82, 7.23], [15.04, 14.66, 9.74], [14.61, 7.15, 14.68], [14.12, 0.66, 6.52], [3.18, 1.58, 10.7], [4.04, 4.66, 5.28], [0.43, 10.69, 1.04], [6.39, 7.79, 5.51]], "Te": [[3.84, 14.23, 10.3], [10.46, 7.07, 0.2], [5.55, 14.61, 13.38], [10.11, 5.79, 11.25], [3.95, 3.18, 14.83], [7.58, 12.84, 7.3], [11.88, 12.41, 7.71], [14.92, 2.74, 0.64], [0.07, 1.71, 13.02], [7.07, 11.26, 13.11], [6.53, 6.11, 13.14], [1.36, 10.8, 9.87], [4.14, 14.17, 0.55], [7.64, 6.2, 8.43], [12.82, 5.41, 11.85], [7.79, 11.36, 1.0], [5.22, 3.77, 12.43], [14.01, 7.67, 8.43], [3.45, 7.51, 0.12], [4.11, 3.53, 7.55], [0.48, 3.26, 3.6], [1.13, 4.91, 11.21], [12.47, 13.5, 11.71], [11.85, 3.89, 7.39], [10.09, 7.19, 7.7], [4.15, 10.06, 12.93], [1.16, 12.53, 7.15], [13.84, 12.54, 3.89], [6.08, 8.62, 9.31], [7.97, 0.97, 4.59], [8.5, 3.53, 9.89], [9.6, 1.33, 11.46], [11.75, 9.07, 1.87], [4.62, 11.06, 10.42], [2.52, 8.55, 6.53], [7.03, 8.34, 1.49], [1.96, 5.19, 14.93], [11.33, 11.33, 0.29], [7.43, 1.31, 14.32], [0.05, 7.58, 3.68], [10.24, 13.56, 3.81], [13.9, 5.23, 6.27], [1.98, 1.92, 6.85], [3.21, 7.41, 2.9], [6.06, 1.32, 6.86], [9.88, 10.64, 10.17], [12.52, 7.19, 4.64], [2.5, 1.81, 2.36], [8.93, 4.88, 13.79], [8.1, 11.79, 3.92], [8.27, 9.12, 11.94], [8.53, 13.0, 9.88], [12.08, 9.86, 6.11], [1.46, 9.18, 12.32], [12.06, 0.88, 10.08], [4.54, 6.71, 10.36], [0.6, 10.4, 5.33], [4.96, 11.58, 1.07], [1.44, 6.92, 9.11], [4.63, 11.16, 4.21], [9.4, 9.1, 5.76], [8.12, 3.87, 1.57], [9.81, 5.26, 3.25], [5.15, 1.82, 3.79], [12.71, 10.5, 13.06], [5.94, 5.58, 2.06], [13.75, 10.09, 9.99], [4.43, 10.5, 6.97], [8.46, 4.24, 5.45], [6.06, 14.21, 4.0]]}}, "density": {"method": "The volume that VASP's r²SCAN+rVV10 gave after the learned potential's quench.", "known_error": "It was about 4% under the measured density in 32 chalcogenide glasses and films.", "g_per_cm3": 5.42}, "thermal_conductivity": {"method": "Calculated by the harmonic theory of Allen and Feldman, in r²SCAN+rVV10 without spin, by our plane-wave PAW DFT code. That relaxed the cell's atoms again at its volume, to 0.003 eV/Å, and found its force constants by perturbation theory, at 420 eV and Γ. They were interpolated to 4×4×4 wavevectors. The long-ranged forces of the Born charges are left out in this cell, where the filled and empty levels at that k-point, which may be a defect's, lie within 0.5 eV, and the levels there are smeared by 0.05 eV. A mode's diffusivity sums its couplings to the others by the heat flux, and we gave that sum's delta function a Gaussian's standard deviation of 0.28 meV, which is four spacings of the lower half of the modes. The modes have Bose–Einstein statistics, and the structure is frozen at every temperature. Anharmonicity, the long free paths of sound waves, any electrons' heat and a film's interfaces are left out.", "known_error": "It usually reads low, and it failed its check on changes. For about 35 chalcogenide glasses and films at room temperature, it gave a median of about 0.75 of the measured value, and 0.6 to 1.15 for eight in ten. Most bulk selenides read about 0.7, as did Ge₂Sb₂Te₅, the best-measured film, while one laboratory's films and two Te-rich glasses mostly read high. It followed the changes among bulk Ge–Ga–Se glasses, but among like tellurides it did worse than assuming none. Other temperatures are unchecked, and many such glasses soften or crystallise below 600 K.", "cautions": ["Some of these results are doubtful; see the notes after them."], "at_300_k_w_per_m_k": 0.143, "along_x_y_and_z_at_300_k_w_per_m_k": [0.14, 0.158, 0.132], "by_temperature_w_per_m_k": {"100 K": 0.136, "150 K": 0.14, "200 K": 0.142, "250 K": 0.143, "300 K": 0.143, "400 K": 0.144, "500 K": 0.144, "600 K": 0.144}, "notes_on_the_results": {"cautions": ["In this cell, some interpolated modes away from Γ are imaginary, and are left out."]}}, "run_times": ["r²SCAN+rVV10 relaxation, perturbation theory and Allen–Feldman sums in our DFT code (102 atoms): 5,536 s on 16 vCPUs (AMD EPYC)."]}